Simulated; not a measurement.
{"formula": "FePdPtAu", "space_group": "P4mm", "property": "electric field gradients and quadrupole couplings", "method": {"name": "r²SCAN", "program": "our DFT code", "known_error": "These runs use our DFT code's usual PAW data, as the ground state did."}, "notes": ["The gradients are for atoms at rest. Vzz is the tensor's principal value of largest size. A coupling is the size of eQVzz/h, for the isotope's tabulated quadrupole moment Q (Stone, IAEA, INDC(NDS)-0833, 2021).", "Spin–orbit coupling is left out, which can move the gradients at and beside Pt and Au. In our tests it moved some heavy elements' by next to nothing, and Bi's in Bi₂Se₃ by over half.", "We haven't compared a gradient at Pt with measurement, so the known error doesn't cover it.", "The gradients are those of the magnetic state, whose order, uneven filling of the orbitals or slight distortion can give a site a gradient or an asymmetry that the structure's symmetry forbids. Where it makes a site's atoms differ, the largest is given. An NQR line leaves out the hyperfine field of that order, which would split it.", "The remaining notes are on the crystal's structure and ground state.", "r²SCAN puts the magnetic metals Cr, Fe and Co too low in energy beside many of their compounds, so one that has been made can seem unstable, most of all where that element is among its competing phases.", "r²SCAN can give a metal moments that are too large, or that the real one lacks, and can choose the wrong order."], "caution": "Some of these results are doubtful; see the notes after them.", "structure": {"cell": {"a": 2.878, "c": 7.334}, "sites": [["Fe", "1a", 0, 0, 0], ["Pd", "1b", 0.5, 0.5, 0.2243], ["Pt", "1b", 0.5, 0.5, 0.7809], ["Au", "1a", 0, 0, 0.4984]], "relaxed_in": "r²SCAN", "starting_structure": "a calculated one from the Alexandria database"}, "values": {"sites": {"Fe": {"Vzz_1e21_V_per_m2": -0.42, "asymmetry": 0.0}, "Pd": {"Vzz_1e21_V_per_m2": 0.4, "asymmetry": 0.0, "isotope": "105Pd", "quadrupole_coupling_size_MHz": 6.41, "highest_NQR_line_MHz": 1.92}, "Pt": {"Vzz_1e21_V_per_m2": 3.11, "asymmetry": 0.0}, "Au": {"Vzz_1e21_V_per_m2": 2.15, "asymmetry": 0.0, "Vzz_axis": "along c", "isotope": "197Au", "quadrupole_coupling_size_MHz": 28.4, "highest_NQR_line_MHz": 14.2}}}, "ground_state": {"method": "r²SCAN", "program": "our DFT code", "energy_above_hull_meV_per_atom": 43, "magnetic_order": "ferromagnetic"}, "notes_on_the_results": {"notes": ["By Löwdin's projections in our DFT code, Au's d orbitals hold 9.74 electrons, and dxy + dx²−y² − (dxz + dyz)/2 − dz² is +0.01, with z along the axis of Vzz. These counts move charge from anions to cations, so they compare only between sites with like neighbours, and to about 0.03 electron. A positive imbalance makes Vzz more positive, but uneven p orbitals, which aren't counted, often outweigh it.", "The gradient at Pd and Pt is what is left of large parts that cancel. In our repeats of gradients over 0.3 × 10²¹ V/m² that passed our other checks, our DFT code's and VASP's sizes differed by over a quarter at 3 of 36 sites of Pd.", "The gradient at Au is less sure than the known error says. Those of linear gold(I) were 11 to 38% too small, and those of square-planar gold(III) up to 1.9 mm/s off, most of all where the measured one is near zero.", "At Fe, Pd and Pt, a coarser mesh of k-points may change the gradient by up to a quarter, or by 0.04 × 10²¹ V/m² where it is small."]}, "run_times": {"this_property": ["Our DFT code, r²SCAN single point with electric field gradients (4 atoms, 16,820 k-points, spin-polarised): 2.3 min on 16 vCPUs (Intel Xeon).", "Our DFT code, r²SCAN single point with electric field gradients on a coarser k-mesh as a check (4 atoms, 6,272 k-points, spin-polarised): 4.9 min on 4 vCPUs (Intel Xeon).", "Our DFT code, r²SCAN single point (4 atoms, 3,468 k-points, spin-polarised): 2.4 min on 4 vCPUs (AMD EPYC).", "Together these used 65 vCPU-minutes."]}}